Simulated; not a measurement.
{"series": "the reactions of one O vacancy (at O118, a vacancy of O) in a stack of amorphous Al₂O₃ on amorphous SiO₂, by the reagent", "what_changes": "the reagent", "about": "These values are gathered from the members' own records, and the series may have further members that aren't given here. A pair of members is compared in the methods that have both. The methods disagree on it if two put it in opposite orders, each by more than any stated margin, and it's otherwise too close to tell if one is within that margin. Signs are counted likewise. A percentage is null where the mean size is within the margin. Agreement between methods doesn't show that they're right.", "quantities": [{"quantity": "the barrier from the start, in eV", "methods_and_checks": [{"for": ["H that leaves", "a proton that strips its H"], "about": "Plane-wave PAW DFT, with waves that fade out about a cutoff of 510 eV and end at 561, the one k-point (¼, ¼, ¼) and 0.01 eV of Gaussian smearing. A learned potential proposed each route, and r²SCAN and HSE06 each relaxed its ends and its elastic band, unless a member's note says otherwise. The other hybrids are single points on HSE06's path, and the other functionals on r²SCAN's. Each member has its own lowest route, so the partner atoms can differ, as well as what the series changes. A route has a start and an end. Each is this route's own local minimum, with the reactants or the products side by side, and their lowest form can lie well under it. Against 10 measured activation energies of H₂'s reaction with dangling bonds and of the H's loss, with zero-point terms, HSE06 was 0.35 eV off on average (16% of their size). That missed our marks, but beat predicting no change between like cases. The others' mean misses were: HISS 0.36 eV (17%), r²SCAN 0.39 eV (18%). At the Si and Ge of a channel, its barriers counted from H₂ in the gas were on average 0.33 eV too low (21%), and its energies to free an H atom 0.48 eV too high (18%). Some of the measured barriers count from H₂ dissolved in the oxide, which could move that first error by 0.1 eV (6%) either way. Those are all in Si, SiGe, SiC or SiO₂, and no other material's, passivant's or step's energy was checked."}, {"for": ["H₂"], "about": "Plane-wave PAW DFT, with waves that fade out about a cutoff of 510 eV and end at 561, the one k-point (¼, ¼, ¼) and 0.01 eV of Gaussian smearing. A learned potential proposed each route, and r²SCAN and HSE06 each relaxed its ends and its elastic band, unless a member's note says otherwise. The other hybrids are single points on HSE06's path, and the other functionals on r²SCAN's. Each member has its own lowest route, so the partner atoms can differ, as well as what the series changes. A route has a start and an end. Each is this route's own local minimum, with the reactants or the products side by side, and their lowest form can lie well under it. A site alone was relaxed once from the clean stack's structure, with no search for lower forms. Against 10 measured activation energies of H₂'s reaction with dangling bonds and of the H's loss, with zero-point terms, HSE06 was 0.35 eV off on average (16% of their size). That missed our marks, but beat predicting no change between like cases. The others' mean misses were: HISS 0.36 eV (17%), r²SCAN 0.39 eV (18%). At the Si and Ge of a channel, its barriers counted from H₂ in the gas were on average 0.33 eV too low (21%), and its energies to free an H atom 0.48 eV too high (18%). Some of the measured barriers count from H₂ dissolved in the oxide, which could move that first error by 0.1 eV (6%) either way. Those are all in Si, SiGe, SiC or SiO₂, and no other material's, passivant's or step's energy was checked."}], "members": [{"member": "H that leaves", "note": "The step is H in the O vacancy → the vacancy + H on a nearby anion, in a cell of charge +1. In HSE06 and r²SCAN the program warned that an end may lie above its minimum, which would make the barrier from it too low. In r²SCAN an atom over 5 Å away moves by over 0.4 Å between the ends, so the energies may include a change in the stack itself.", "HSE06": 2.36, "HISS": 2.59, "r²SCAN": 2.45}, {"member": "H₂", "note": "The step is the O vacancy + H₂ → 2 H on its cations.", "HSE06": 0.33, "HISS": 0.31, "r²SCAN": 0.25, "r²SCAN+rVV10": 0.25, "RPBE": 0.47}, {"member": "a proton that strips its H", "note": "The step is H in the O vacancy + H on a nearby anion → the vacancy + H₂, in a cell of charge +2. In HSE06 the path passes a well of at least 0.42 eV, so it is more than one step, and only one of its tops was climbed. In r²SCAN the program warned that an end may lie above its minimum, which would make the barrier from it too low. In r²SCAN the path passes a well of at least 0.36 eV, so it is more than one step, and only one of its tops was climbed. In r²SCAN another route's start, with the reactants placed otherwise, lies 0.66 eV under this one's, so the barrier from there is that much higher.", "HSE06": 0.58, "HISS": 0.59, "r²SCAN": 0.53}], "agreement": {"margin": 0.05, "all methods": {"on_each_member's_sign": {"agree": 3, "disagree": 0}, "on_each_pair's_order": {"agree": 3, "disagree": 0}}, "HISS against HSE06": {"on_each_member's_sign": {"agree": 3, "disagree": 0}, "on_each_pair's_order": {"agree": 3, "disagree": 0}, "mean_difference": 0.0733, "mean_absolute_difference_as_percent_of_the_mean_size": 8.0, "mean_absolute_difference_in_changes_between_members_as_percent_of_their_mean_size": 12.3}, "r²SCAN against HSE06": {"on_each_member's_sign": {"agree": 3, "disagree": 0}, "on_each_pair's_order": {"agree": 3, "disagree": 0}, "mean_difference": -0.0133, "mean_absolute_difference_as_percent_of_the_mean_size": 6.7, "mean_absolute_difference_in_changes_between_members_as_percent_of_their_mean_size": 8.4}}}, {"quantity": "the reverse barrier, in eV", "methods_and_checks": [{"for": ["H that leaves", "a proton that strips its H"], "about": "Plane-wave PAW DFT, with waves that fade out about a cutoff of 510 eV and end at 561, the one k-point (¼, ¼, ¼) and 0.01 eV of Gaussian smearing. A learned potential proposed each route, and r²SCAN and HSE06 each relaxed its ends and its elastic band, unless a member's note says otherwise. The other hybrids are single points on HSE06's path, and the other functionals on r²SCAN's. Each member has its own lowest route, so the partner atoms can differ, as well as what the series changes. A route has a start and an end. Each is this route's own local minimum, with the reactants or the products side by side, and their lowest form can lie well under it. Against 10 measured activation energies of H₂'s reaction with dangling bonds and of the H's loss, with zero-point terms, HSE06 was 0.35 eV off on average (16% of their size). That missed our marks, but beat predicting no change between like cases. The others' mean misses were: HISS 0.36 eV (17%), r²SCAN 0.39 eV (18%). At the Si and Ge of a channel, its barriers counted from H₂ in the gas were on average 0.33 eV too low (21%), and its energies to free an H atom 0.48 eV too high (18%). Some of the measured barriers count from H₂ dissolved in the oxide, which could move that first error by 0.1 eV (6%) either way. Those are all in Si, SiGe, SiC or SiO₂, and no other material's, passivant's or step's energy was checked."}, {"for": ["H₂"], "about": "Plane-wave PAW DFT, with waves that fade out about a cutoff of 510 eV and end at 561, the one k-point (¼, ¼, ¼) and 0.01 eV of Gaussian smearing. A learned potential proposed each route, and r²SCAN and HSE06 each relaxed its ends and its elastic band, unless a member's note says otherwise. The other hybrids are single points on HSE06's path, and the other functionals on r²SCAN's. Each member has its own lowest route, so the partner atoms can differ, as well as what the series changes. A route has a start and an end. Each is this route's own local minimum, with the reactants or the products side by side, and their lowest form can lie well under it. A site alone was relaxed once from the clean stack's structure, with no search for lower forms. Against 10 measured activation energies of H₂'s reaction with dangling bonds and of the H's loss, with zero-point terms, HSE06 was 0.35 eV off on average (16% of their size). That missed our marks, but beat predicting no change between like cases. The others' mean misses were: HISS 0.36 eV (17%), r²SCAN 0.39 eV (18%). At the Si and Ge of a channel, its barriers counted from H₂ in the gas were on average 0.33 eV too low (21%), and its energies to free an H atom 0.48 eV too high (18%). Some of the measured barriers count from H₂ dissolved in the oxide, which could move that first error by 0.1 eV (6%) either way. Those are all in Si, SiGe, SiC or SiO₂, and no other material's, passivant's or step's energy was checked."}], "members": [{"member": "H that leaves", "note": "The step is H in the O vacancy → the vacancy + H on a nearby anion, in a cell of charge +1. In HSE06 and r²SCAN the program warned that an end may lie above its minimum, which would make the barrier from it too low. In r²SCAN an atom over 5 Å away moves by over 0.4 Å between the ends, so the energies may include a change in the stack itself.", "HSE06": 0.86, "HISS": 0.91, "r²SCAN": 0.76}, {"member": "H₂", "note": "The step is the O vacancy + H₂ → 2 H on its cations.", "HSE06": 2.68, "HISS": 2.88, "r²SCAN": 2.7, "r²SCAN+rVV10": 2.68, "RPBE": 2.66}, {"member": "a proton that strips its H", "note": "The step is H in the O vacancy + H on a nearby anion → the vacancy + H₂, in a cell of charge +2. In HSE06 the path passes a well of at least 0.42 eV, so it is more than one step, and only one of its tops was climbed. In r²SCAN the program warned that an end may lie above its minimum, which would make the barrier from it too low. In r²SCAN the path passes a well of at least 0.36 eV, so it is more than one step, and only one of its tops was climbed. In r²SCAN another route's start, with the reactants placed otherwise, lies 0.66 eV under this one's, so the barrier from there is that much higher.", "HSE06": 0.5, "HISS": 0.53, "r²SCAN": 0.52}], "agreement": {"margin": 0.05, "all methods": {"on_each_member's_sign": {"agree": 3, "disagree": 0}, "on_each_pair's_order": {"agree": 3, "disagree": 0}}, "HISS against HSE06": {"on_each_member's_sign": {"agree": 3, "disagree": 0}, "on_each_pair's_order": {"agree": 3, "disagree": 0}, "mean_difference": 0.0933, "mean_absolute_difference_as_percent_of_the_mean_size": 6.9, "mean_absolute_difference_in_changes_between_members_as_percent_of_their_mean_size": 7.8}, "r²SCAN against HSE06": {"on_each_member's_sign": {"agree": 3, "disagree": 0}, "on_each_pair's_order": {"agree": 3, "disagree": 0}, "mean_difference": -0.02, "mean_absolute_difference_as_percent_of_the_mean_size": 3.5, "mean_absolute_difference_in_changes_between_members_as_percent_of_their_mean_size": 5.5}}}, {"quantity": "the reaction energy, in eV", "methods_and_checks": [{"for": ["H that leaves", "a proton that strips its H"], "about": "Plane-wave PAW DFT, with waves that fade out about a cutoff of 510 eV and end at 561, the one k-point (¼, ¼, ¼) and 0.01 eV of Gaussian smearing. A learned potential proposed each route, and r²SCAN and HSE06 each relaxed its ends and its elastic band, unless a member's note says otherwise. The other hybrids are single points on HSE06's path, and the other functionals on r²SCAN's. Each member has its own lowest route, so the partner atoms can differ, as well as what the series changes. A route has a start and an end. Each is this route's own local minimum, with the reactants or the products side by side, and their lowest form can lie well under it. Against 10 measured activation energies of H₂'s reaction with dangling bonds and of the H's loss, with zero-point terms, HSE06 was 0.35 eV off on average (16% of their size). That missed our marks, but beat predicting no change between like cases. The others' mean misses were: HISS 0.36 eV (17%), r²SCAN 0.39 eV (18%). At the Si and Ge of a channel, its barriers counted from H₂ in the gas were on average 0.33 eV too low (21%), and its energies to free an H atom 0.48 eV too high (18%). Some of the measured barriers count from H₂ dissolved in the oxide, which could move that first error by 0.1 eV (6%) either way. Those are all in Si, SiGe, SiC or SiO₂, and no other material's, passivant's or step's energy was checked."}, {"for": ["H₂"], "about": "Plane-wave PAW DFT, with waves that fade out about a cutoff of 510 eV and end at 561, the one k-point (¼, ¼, ¼) and 0.01 eV of Gaussian smearing. A learned potential proposed each route, and r²SCAN and HSE06 each relaxed its ends and its elastic band, unless a member's note says otherwise. The other hybrids are single points on HSE06's path, and the other functionals on r²SCAN's. Each member has its own lowest route, so the partner atoms can differ, as well as what the series changes. A route has a start and an end. Each is this route's own local minimum, with the reactants or the products side by side, and their lowest form can lie well under it. A site alone was relaxed once from the clean stack's structure, with no search for lower forms. Against 10 measured activation energies of H₂'s reaction with dangling bonds and of the H's loss, with zero-point terms, HSE06 was 0.35 eV off on average (16% of their size). That missed our marks, but beat predicting no change between like cases. The others' mean misses were: HISS 0.36 eV (17%), r²SCAN 0.39 eV (18%). At the Si and Ge of a channel, its barriers counted from H₂ in the gas were on average 0.33 eV too low (21%), and its energies to free an H atom 0.48 eV too high (18%). Some of the measured barriers count from H₂ dissolved in the oxide, which could move that first error by 0.1 eV (6%) either way. Those are all in Si, SiGe, SiC or SiO₂, and no other material's, passivant's or step's energy was checked."}], "members": [{"member": "H that leaves", "note": "The step is H in the O vacancy → the vacancy + H on a nearby anion, in a cell of charge +1. In HSE06 and r²SCAN the program warned that an end may lie above its minimum, which would make the barrier from it too low. In r²SCAN an atom over 5 Å away moves by over 0.4 Å between the ends, so the energies may include a change in the stack itself.", "HSE06": 1.5, "HISS": 1.68, "r²SCAN": 1.68}, {"member": "H₂", "note": "The step is the O vacancy + H₂ → 2 H on its cations.", "HSE06": -2.36, "HISS": -2.57, "r²SCAN": -2.45, "r²SCAN+rVV10": -2.44, "RPBE": -2.19}, {"member": "a proton that strips its H", "note": "The step is H in the O vacancy + H on a nearby anion → the vacancy + H₂, in a cell of charge +2. In HSE06 the path passes a well of at least 0.42 eV, so it is more than one step, and only one of its tops was climbed. In r²SCAN the program warned that an end may lie above its minimum, which would make the barrier from it too low. In r²SCAN the path passes a well of at least 0.36 eV, so it is more than one step, and only one of its tops was climbed. In r²SCAN another route's start, with the reactants placed otherwise, lies 0.66 eV under this one's, so the barrier from there is that much higher.", "HSE06": 0.09, "HISS": 0.07, "r²SCAN": 0.0}], "agreement": {"margin": 0.05, "all methods": {"on_each_member's_sign": {"agree": 2, "disagree": 0, "too_close_to_tell": 1}, "on_each_pair's_order": {"agree": 3, "disagree": 0}}, "HISS against HSE06": {"on_each_member's_sign": {"agree": 3, "disagree": 0}, "on_each_pair's_order": {"agree": 3, "disagree": 0}, "mean_difference": -0.0167, "mean_absolute_difference_as_percent_of_the_mean_size": 10.4, "mean_absolute_difference_in_changes_between_members_as_percent_of_their_mean_size": 10.1}, "r²SCAN against HSE06": {"on_each_member's_sign": {"agree": 2, "disagree": 0, "too_close_to_tell": 1}, "on_each_pair's_order": {"agree": 3, "disagree": 0}, "mean_difference": 0.0, "mean_absolute_difference_as_percent_of_the_mean_size": 9.1, "mean_absolute_difference_in_changes_between_members_as_percent_of_their_mean_size": 7.0}}}]}